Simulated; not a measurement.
{"formula": "ErAu2In", "space_group": "Fm-3m", "property": "Raman spectrum", "method": {"name": "harmonic modes at Γ, from force constants by perturbation theory in r²SCAN", "program": "Our DFT code, with our own scripts for the modes and their symmetries", "known_error": "In our tests on 8 metals, half of 23 measured Raman lines were met within 2.1%, but three were 13 to 15% off."}, "notes": ["The lines' areas aren't calculated.", "The k-points can move a metal's low modes far: in our tests a denser mesh raised one by half in one metal, and made a large imaginary one real in another.", "Our tests of these vibrations against measurement had no crystal with a partly filled 4f shell in the core.", "The values leave out spin–orbit coupling.", "The remaining notes are on the crystal's structure and ground state.", "Er is calculated as trivalent, with its 4f electrons held in the core, so their moment and levels are left out. Its PAW file is pslibrary's, regenerated with an added f projector that was set by agreement with VASP.", "The ground state's values with spin–orbit coupling are our DFT code's without it, plus the changes that VASP finds in r²SCAN, since our DFT code can't add it with our PAW files that hold 4f electrons in the core."], "caution": "Some of these results are doubtful; see the notes after them.", "structure": {"cell": {"a": 6.896}, "sites": [["Er", "4a", 0, 0, 0], ["Au", "8c", 0.25, 0.25, 0.25], ["In", "4b", 0.5, 0.5, 0.5]], "relaxed_in": "r²SCAN", "starting_structure": "a measured one from the Crystallography Open Database"}, "values": {"lines_allowed_by_symmetry": 1, "strongest_line_cm-1": 66, "strongest_line_percent_of_area": null, "strongest_line_efficiency_1e-9_per_cm_per_sr": null, "total_efficiency_1e-9_per_cm_per_sr": null, "lines": [{"frequency_cm-1": 66, "symmetry": "T2g", "kinetic_energy_and_motion": "Au 100%"}], "optical_modes_by_where_symmetry_allows_them": {"Raman": "T2g", "infrared": "2T1u"}}, "ground_state": {"method": "r²SCAN", "program": "our DFT code", "energy_above_hull_meV_per_atom": 0, "magnetic_order_without_4f_moments": "none"}, "notes_on_the_results": {"notes": ["In r²SCAN the crystal has no gap, so any laser would be in resonance.", "A separate calculation of its harmonic spectrum, by frozen waves, found no imaginary mode at its own wavevectors."]}, "run_times": {"this_property": ["Our DFT code, r²SCAN DFPT Γ-point phonons with their ground state (4 atoms, 14×14×14 k-mesh): 4.7 min on 16 vCPUs (Intel Xeon)."]}}